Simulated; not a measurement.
{"formula": "Y3IrO6", "space_group": "R-3", "property": "point defect", "of": {"defect": "interstitial Y"}, "method": {"name": "r²SCAN supercell at one k-point, searched from several starting structures in PBEsol, corrected for its size, and set against HSE06's band edges", "program": "VASP 6.6.1, with our DFT code for the band edges and the permittivity, our DFT code for the search for higher spins, and pydefect 0.10.1 for the correction", "known_error": "This sort of defect wasn't checked systematically, but donors' levels deeper than 0.1 eV were 0.4 eV from measured ones on average, and anion vacancies' 0.6 eV; formation energies were 0.5 eV off for Schottky and Frenkel pairs, nearly all in halides, and a like calculation of neutral oxygen vacancies was 0.8 eV off."}, "notes": ["Charges from +3 to −1 were calculated, in a supercell of 60 atoms whose images lie 9.7 Å apart. There, at one mean-value k-point, away from Γ, VASP relaxed 14 defect structures with PBEsol, and then, with r²SCAN, the best at each charge that the defect held. A relaxation stops, often at its first step in the second functional, once it is predicted to gain under 4 meV more in the first or 8 meV in the second, and that gain is counted. One that runs out of steps may have up to 50 meV left. The size correction (after Kumagai and Oba) uses a static permittivity of 13.2 to 13.6 by axis.", "The remaining notes are on the crystal's structure and ground state.", "In our tests on compounds of Rh, Ir, Pd, Pt or Au with oxygen or a halogen, the gap in r²SCAN was typically 30 to 50% narrower than HSE06's, which may itself be too wide.", "With spin–orbit coupling a gap in r²SCAN is usually too narrow, so it needn't be nearer the real one than the gap without."], "caution": "Some of these results are doubtful; see the notes after them.", "structure": {"cell": {"a": 9.669, "c": 9.996}, "sites": [["Y", "18f", 0.0464, 0.267, 0.1865], ["Ir", "3a", 0, 0, 0], ["Ir", "3b", 0, 0, 0.5], ["O", "18f", 0.0305, 0.197, 0.8939], ["O", "18f", 0.0366, 0.2094, 0.4017]], "relaxed_in": "r²SCAN", "starting_structure": "a calculated one from the Alexandria database"}, "values": {"host_band_gap_eV": 3.85, "stable_charges": null, "transition_levels": [{"charges": "0/-1", "above_valence_band_eV": 1.49, "below_conduction_band_eV": 2.36}], "formation_energy_with_fermi_level_at_valence_band_top_eV": {"0": 5.09, "-1": 6.59}, "formation_energy_with_fermi_level_in_mid_gap_eV": 4.66, "growth_for_these_energies": {"favours_the_defect": "most", "chemical_potentials_from_elements_at_0_K_eV": {"Y": -7.44}, "in_equilibrium_with": ["the phases into which the crystal would decompose, in its place", "elemental Ir", "solid Y₂O₃ from the Materials Project", "solid Y₂Ir₂O₇ from the Materials Project"]}, "unpaired_electrons": {"0": 1, "-1": 0}, "capture_of_a_carrier": {"charge_before": 0, "captures": "electron", "zero_phonon_line_eV": 2.36, "relaxation_energy_eV": 0.88, "mean_phonon_energy_meV": 58, "huang_rhys_factor": null, "classical_barrier_to_nonradiative_capture_eV": null, "emission_peak_if_radiative_eV": 1.48, "emission_width_at_300_K_eV": 0.59}}, "ground_state": {"method": "r²SCAN", "program": "our DFT code", "energy_above_hull_meV_per_atom": 78, "magnetic_order": "none"}, "notes_on_the_results": {"notes": ["Aligned by the mean electrostatic potential, HSE06's valence-band top lies 0.87 eV below r²SCAN's, and its conduction-band bottom 0.56 eV above r²SCAN's, whose gap is 2.42 eV with the supercell's settings. These values leave out spin–orbit coupling, which narrows the ground state's gap by 0.21 eV. Unless it is said below, a deep level stays put while those edges move, so its depth changes by that edge's shift.", "At a charge of +3, it has 6 O at 2.16 to 2.51 Å, and one Ir atom has moved 1.2 Å away from it. At a charge of +2, with one unpaired electron and 65% of the atoms' spin on one Ir, it has 6 O at 2.16 to 2.56 Å, and one Ir atom has moved 1.2 Å away from it. At a charge of +1, with two unpaired electrons and 69% of the atoms' spin on one Ir, it has 6 O at 2.16 to 2.57 Å, and one Ir atom has moved 1.3 Å away from it. At a charge of 0, with one unpaired electron and 76% of the atoms' spin on one Ir, it has 4 O at 2.15 to 2.56 Å, and one Ir atom has moved 1.5 Å away from it. At a charge of −1, it has 4 O at 2.14 to 2.36 Å and 1 Ir at 2.50 Å, and one Ir atom has moved 1.8 Å away from it.", "These energies put the crystal 78 meV per atom above its competing phases of other formulas, so it is taken as level with them, which narrows the chemical potentials' range or fixes them. From its element at 0 K, whatever else that would form, it costs 7.44 eV less.", "Where a closed shell's last filled and first empty orbitals lay close in energy and were at least partly localised, our DFT code relaxed it in r²SCAN both without spin and as a triplet. For the charge of +3, where they lay 0.21 eV apart, the triplet puts a hole into the valence band, and so isn't counted as a state of the defect; its total energy is 0.14 eV lower than the closed shell's. With the true, wider gap the defect might hold such a triplet, so the spin at +3 is unsure in r²SCAN. For the charge of +1, where they lay 0.95 eV apart, the triplet was then relaxed in VASP too, and there it lies 0.05 eV lower than the closed shell, and so takes its place. So the spin at +1 is unsure in r²SCAN. No state with opposed spins and no net moment was sought.", "At a charge of 0 the defect can capture an electron from the conduction-band bottom, which frees 2.36 eV. The atoms then move, by 8.6 amu^½ Å in mass-weighted distance, and give 0.88 eV to phonons, so the emission peaks at 1.48 eV. Of that relaxation, 0.24 eV is the correction for the cell's size, mostly for the ions' polarisation beyond it. The motion and its forces are only those within the cell. By the forces that set off that motion, the phonons' mean energy is 58 meV. That makes the band 0.53 eV wide at half its height in the cold, and 0.59 eV at 300 K. The classical barrier to capture and the Huang–Rhys factor are too sensitive to the small forces that were left on the initial structure to be given. Any error in HSE06's gap passes into these energies. Stiff modes rule the phonons' mean energy, and far softer ones the atoms' motion, so a Huang–Rhys factor made from that energy couldn't be trusted. The electron is taken from its band's edge, though by this method it first traps itself in this crystal, by 1.14 eV, which would lower the zero-phonon line by as much. In our tests in GaN, this method's emission peaks were 0.15 to 0.9 eV too low.", "At a charge of −1 at least one starting structure didn't settle, or rearranged the whole cell, and is left out. At a charge of −1, besides the usual starting structures, one of the structures began with this Y in the void that it takes at a charge of +1. In PBEsol and r²SCAN together, no such starting structure gave a clearly lower state that holds its charge. At −1, r²SCAN relaxed more than one structure, and the first was kept unless another lay over 0.05 eV lower, both with and without the size correction. At −1 a second structure is about as low, so which of them the defect takes is uncertain.", "This method gives each carrier all of its band edge's move from r²SCAN to HSE06, or none of it, though a carrier may really take a part. Carriers that several atoms near the defect share are given none, which may leave the calculated state too low at a charge of +3, +2 and +1. So the energy at a charge of +3 or +2 turns on that, and isn't settled. That leaves the list of stable charges and the levels (+3/+2) and (+2/+1) unsettled.", "At a charge of +2, but for the move of the valence-band top to HSE06's, holes are bound hardly more deeply than in the perfect crystal, if at all, and may lie on the host. So that charge isn't counted. At a charge of +1, but for the move of the valence-band top to HSE06's, holes are bound hardly more deeply than in the perfect crystal, if at all, and may lie on the host. So that charge isn't counted. Whether a charge more positive than 0 is stable isn't known, since that turns on an energy that this method can't give.", "These numbers aren't settled, and are only for information. The charges that came out stable are +3, +2, +1, 0 and −1. With the Fermi level at the valence-band top, the formation energy came out at 3.39 eV at a charge of +3, 3.56 eV at +2 and 4.16 eV at +1. Counted from the valence-band top, the runs put the level (+3/+2) at 0.18 eV, the level (+2/+1) at 0.59 eV and the level (+1/0) at 0.94 eV.", "O₂ is taken as no richer than at 1000 K and 1 bar, and all else is at 0 K. No growth is in equilibrium with so unstable a crystal. Its own atoms' chemical potentials are on average 0.08 eV higher than those that are used, and one element's may be many times that, which would shift the formation energies, but not the levels.", "Each charge's spin was chosen at a k-point that splits degenerate levels, and in PBEsol unless another came close there or a triplet was run as above, so a higher one may be the true one. Only its likeliest places were calculated, so a lower one may have been missed. Only the nearest neighbours are listed, so longer bonds may be left out. Where Y has a partly filled d shell, its levels are less sure, since r²SCAN misplaces such a shell. In such a compound of Ir, HSE06's gap may be too wide as well as too narrow, and the levels' depths err with it. The edges' error also passes into the formation energies of charged states, and of those with a shallow or localised carrier."]}, "run_times": {"this_property": ["Our DFT code, r²SCAN single point (20 atoms, 54 k-points): 11 s on 4 vCPUs (Intel Xeon 6975P-C).", "Our DFT code, HSE06 single point with band energies (20 atoms, 54 k-points, bands at 1 k-point): 72 s on 16 vCPUs (AMD EPYC).", "Our DFT code, r²SCAN single point with band energies (20 atoms, 81 k-points, bands at 4 k-points): 7 s on 4 vCPUs (AMD EPYC).", "Our DFT code, r²SCAN DFPT Γ-point phonons, permittivity and Born charges with their ground state (20 atoms, 54 k-points, further k-points of its own for the field's response): 2.7 min on 4 vCPUs (Intel Xeon 6975P-C).", "pydefect, finite-size charge corrections, 22 runs: 2 to 4 s each on 4 vCPUs (AMD EPYC), summing to 54 s.", "Our DFT code, r²SCAN relaxation of a supercell's atoms, to compare its spins, 4 runs (61 atoms, 1 k-point): from 71 s (3 steps) to 14 min (spin-polarised, 9 steps) on 4 vCPUs (Intel Xeon), summing to 25 min.", "Its runs, timed or not, include those on the perfect crystal, and any on an element, but not those behind its hull of competing phases."]}}